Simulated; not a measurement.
{"material": "amorphous SiO₂/largely crystalline HfO₂ with an oxide layer of 50% Gd and 50% La", "family": "dipole layers between amorphous silica and largely crystalline hafnia", "design": {"dopant": "La", "codopant": "Gd", "share": 50}, "added_cations_1e14_per_cm2": {"Gd": 3.63, "La": 3.63}, "method": "Learned potentials made this structure. NEP89 quenched the two films, and PET-MAD relaxed them, and then, with every mass set to 25 u, melted the middle of the stack at 5000 K, held it at 3200 K for 4.5 ps, cooled it to 1400 K in 9 ps and then to 100 K, and relaxed it. r²SCAN in VASP at 420 eV (PAW, Γ point, dipole correction) then relaxed it for up to 12 steps, towards 0.12 eV/Å. Atoms tagged 0 stayed where the potentials put them, and those tagged 2 moved as one body. A threshold shift is the vacuum step of a blank, which is the same stack with a layer of HfO₂, less this stack's. The learned potential is poor for open 4f shells, so it melted Y in place of Gd, and only the DFT relaxation tells the two apart. There Gd is trivalent, with its 4f electrons held in the core, so their levels are left out of the gap. Our DFT code has no PAW file of Eu, Gd or Yb with 4f in the core, so VASP calculated these cells. The undoped ones are our DFT code's.", "check_against_measurements": "This method missed its check: for six elements, differences between mean shifts were 0.32 V off, where 0.25 was allowed and predicting no change gives 0.44. That supports a large change's direction, and not its size. The other quantities are unchecked. Measured with Gd alone, in other stacks: about −0.35 V from a cap of unknown dose, though +0.11 V without the gate's silicon overlayer (Caraveo-Frescas et al., Applied Physics Letters, 2012).", "limits": "There is no silicon channel, gate metal or fixed charge, and the layer was put at the interface by hand. The potentials have no explicit long-range electrostatics. PET-MAD's energies favour large dipoles more than r²SCAN's do, so it probably exaggerates differences between layers. The slab's free faces can set its gap. The melt's height is fixed by an assumed volume for each oxide, which the added thickness mostly repeats.", "note": "This is one small glass. Its step scatters from glass to glass by 0.6 to 1.2 V, depending on the layer, so only the mean of many is a prediction. A state's shares are of its weight inside VASP's PAW spheres, and another division would give other shares.", "zero_of_the_shifts": "The blank only adds HfO₂ to HfO₂, which should shift nothing, yet its vacuum step lies 0.26 ± 0.05 V from that of the stack with no layer, for an unknown cause. So the zero of these shifts is unsure by about that much, and those from the blank were mostly more negative than the measured ones.", "threshold_shift_of_all_cells_V": {"mean": -0.617, "standard_error": 0.077, "cells": 128, "mean_from_the_stack_with_no_layer": -0.352}, "r2SCAN": {"vacuum_step_hafnia_less_silica_eV": -1.836, "slab_gap_eV": 3.986, "highest_filled_state_shares": {"Si": 0.0, "O": 0.91, "Hf": 0.04, "Gd": 0.02, "La": 0.02}, "lowest_empty_state_shares": {"Si": 0.0, "O": 0.14, "Hf": 0.86, "Gd": 0.0, "La": 0.0}, "threshold_shift_V": -0.566, "largest_force_left_eV_per_angstrom": 0.163, "dopants": {"Gd": {"effective_coordination_number": 5.76, "oxygen_bond_angstrom": 2.315, "share_of_its_oxygens_on_Si": 0.33, "share_of_its_oxygens_on_Hf": 0.57}, "La": {"effective_coordination_number": 4.46, "oxygen_bond_angstrom": 2.392, "share_of_its_oxygens_on_Si": 0.61, "share_of_its_oxygens_on_Hf": 0.33}}, "Si_O_Si_bridges": 42, "oxygens_on_one_Si": 12, "O_O_bonds": 0}, "structure_from_the_learned_potentials": {"cell_angstrom": [10.5, 10.5, 30.0], "elements": "Si O O O O O Si Si Si O O Si O O O O Si O Si O O Si Si O O O Si O O Si O O Si Si O Si O Si O O Si Si Si O O O O O Si O O O O O O O O O Si O O O Si O Si O Si O O O Si O Hf Hf Hf O O O O O O O O O O O O Hf Hf Hf O O Hf Hf Hf O Hf Hf O Hf Hf O O O O O Hf O O O Hf Hf O Hf O O O Hf O Hf O O O O O O O O Hf O O O O O O Hf Hf Hf O Hf O O O O O O O O Gd La La La O O O Gd O O Gd O Gd La O O", "tags": "11100010111010010101100000010100011110001100100101010010101101101001010122221122211221111112112221212121112211112111221221111222221221212221112211111111111111111111", "positions_angstrom": [[9.2, 6.732, 11.135], [9.11, 5.451, 10.093], [4.159, 0.174, 9.871], [1.648, 9.165, 5.872], [3.771, 7.743, 5.494], [7.476, 1.032, 6.135], [1.858, 2.629, 12.731], [8.667, 5.42, 8.548], [0.103, 5.37, 16.433], [0.468, 1.774, 12.697], [7.108, 3.0, 12.549], [5.131, 8.196, 6.281], [0.056, 9.676, 12.682], [7.151, 5.95, 8.428], [3.136, 3.356, 7.437], [7.867, 4.913, 14.356], [9.757, 3.975, 6.526], [9.777, 3.997, 16.674], [4.71, 3.02, 7.409], [4.773, 9.084, 11.976], [1.993, 4.305, 9.634], [0.182, 9.459, 6.488], [2.316, 7.725, 6.19], [6.136, 0.165, 8.157], [9.752, 8.157, 6.15], [8.655, 4.036, 7.714], [6.038, 0.501, 6.597], [2.127, 9.502, 11.141], [9.465, 2.635, 5.72], [2.668, 4.204, 11.117], [4.958, 1.707, 6.471], [1.26, 6.576, 5.771], [10.224, 6.617, 6.335], [3.728, 9.404, 10.834], [3.926, 10.031, 15.44], [6.975, 1.368, 12.275], [1.721, 5.125, 16.548], [5.891, 5.716, 7.439], [1.317, 1.88, 8.739], [0.708, 3.971, 7.243], [5.458, 1.087, 9.433], [7.256, 3.357, 14.123], [0.189, 0.71, 8.897], [9.818, 6.382, 7.907], [0.017, 7.712, 10.925], [0.458, 9.828, 8.064], [9.933, 0.17, 5.772], [6.413, 1.194, 10.749], [9.016, 1.282, 6.488], [3.778, 5.263, 11.488], [6.062, 6.858, 6.265], [10.314, 0.521, 10.431], [9.345, 1.273, 8.109], [4.539, 5.926, 8.331], [3.749, 7.848, 10.108], [2.402, 7.455, 7.8], [2.887, 2.563, 11.45], [9.585, 5.311, 5.597], [10.074, 0.57, 12.018], [5.911, 3.406, 15.034], [4.741, 8.423, 7.852], [10.419, 5.771, 14.854], [1.016, 8.555, 11.928], [5.104, 2.772, 8.953], [9.032, 6.103, 14.05], [5.697, 9.625, 5.774], [1.774, 3.389, 8.308], [9.494, 5.969, 12.54], [5.662, 4.224, 6.839], [8.274, 2.389, 14.954], [3.788, 7.325, 8.607], [7.775, 7.44, 11.18], [4.449, 4.549, 24.066], [7.949, 9.802, 24.084], [6.198, 1.885, 22.97], [7.949, 0.77, 22.692], [1.108, 5.25, 19.287], [4.617, 7.413, 18.67], [6.2, 8.508, 24.454], [4.45, 3.296, 22.482], [7.952, 8.551, 22.499], [4.04, 4.952, 19.145], [0.703, 2.38, 18.663], [6.196, 5.697, 24.499], [6.195, 0.451, 24.506], [9.596, 0.782, 16.826], [6.252, 2.088, 20.817], [2.748, 6.188, 18.105], [4.39, 8.671, 20.321], [6.122, 5.994, 19.02], [6.122, 7.356, 20.856], [4.449, 0.769, 22.684], [9.566, 6.112, 19.238], [0.774, 3.538, 20.331], [4.448, 9.804, 24.081], [0.948, 0.77, 22.685], [0.948, 4.551, 24.072], [7.941, 3.465, 20.404], [4.451, 8.549, 22.498], [6.163, 0.811, 18.97], [7.947, 4.549, 24.07], [7.825, 2.213, 18.761], [2.699, 0.454, 24.502], [6.325, 1.092, 16.858], [6.057, 9.872, 20.487], [2.819, 9.934, 20.547], [2.7, 7.139, 22.979], [9.695, 3.257, 24.445], [8.092, 10.142, 19.095], [8.076, 4.772, 18.799], [4.546, 3.431, 20.366], [1.27, 8.623, 20.322], [9.702, 8.51, 24.455], [7.721, 8.646, 20.39], [9.643, 2.097, 20.761], [2.682, 1.637, 16.809], [7.949, 6.025, 22.686], [9.698, 1.888, 22.974], [2.805, 7.346, 20.91], [9.7, 7.14, 22.98], [2.7, 5.698, 24.499], [0.546, 10.234, 19.351], [10.044, 6.535, 17.368], [9.763, 7.67, 20.649], [4.616, 2.139, 18.882], [2.7, 3.258, 24.437], [0.944, 3.297, 22.488], [9.7, 0.453, 24.506], [2.699, 1.886, 22.968], [7.948, 3.298, 22.484], [3.599, 6.991, 16.325], [9.698, 5.698, 24.5], [0.95, 6.022, 22.686], [4.471, 10.021, 18.484], [0.949, 8.548, 22.498], [9.622, 0.959, 18.806], [0.949, 9.804, 24.08], [6.199, 7.14, 22.978], [6.198, 3.256, 24.439], [4.418, 8.801, 16.806], [6.22, 4.627, 20.523], [7.785, 7.27, 18.955], [4.45, 6.022, 22.681], [2.699, 8.51, 24.452], [6.269, 8.562, 16.268], [8.233, 7.39, 14.549], [6.237, 0.784, 13.598], [1.84, 7.878, 18.552], [4.366, 1.581, 15.331], [2.745, 6.02, 14.084], [7.665, 10.444, 15.395], [5.583, 6.949, 11.65], [9.606, 4.684, 20.759], [1.76, 7.614, 12.981], [2.527, 2.432, 14.175], [2.63, 1.014, 18.905], [1.566, 4.255, 12.433], [6.212, 5.278, 17.157], [6.34, 6.54, 15.388], [2.632, 2.567, 20.7], [7.536, 3.435, 16.917], [0.732, 2.229, 15.974], [8.508, 0.757, 12.359], [4.977, 6.467, 13.78]]}, "structure_after_r2SCAN": {"cell_angstrom": [10.5, 10.5, 30.0], "elements": "Si O O O O O Si Si Si O O Si O O O O Si O Si O O Si Si O O O Si O O Si O O Si Si O Si O Si O O Si Si Si O O O O O Si O O O O O O O O O Si O O O Si O Si O Si O O O Si O Hf Hf Hf O O O O O O O O O O O O Hf Hf Hf O O Hf Hf Hf O Hf Hf O Hf Hf O O O O O Hf O O O Hf Hf O Hf O O O Hf O Hf O O O O O O O O Hf O O O O O O Hf Hf Hf O Hf O O O O O O O O Gd La La La O O O Gd O O Gd O Gd La O O", "tags": "11100010111010010101100000010100011110001100100101010010101101101001010122221122211221111112112221212121112211112111221221111222221221212221112211111111111111111111", "positions_angstrom": [[9.218, 6.703, 11.136], [9.119, 5.432, 10.089], [4.125, 0.179, 9.836], [1.648, 9.165, 5.872], [3.771, 7.743, 5.494], [7.476, 1.032, 6.135], [1.896, 2.584, 12.69], [8.667, 5.42, 8.548], [0.204, 5.271, 16.397], [0.5, 1.733, 12.671], [7.144, 2.92, 12.518], [5.131, 8.196, 6.281], [0.064, 9.643, 12.7], [7.151, 5.95, 8.428], [3.136, 3.356, 7.437], [7.969, 4.808, 14.343], [9.757, 3.975, 6.526], [9.878, 3.896, 16.618], [4.71, 3.02, 7.409], [4.778, 9.119, 11.941], [1.976, 4.304, 9.633], [0.182, 9.459, 6.488], [2.316, 7.725, 6.19], [6.136, 0.165, 8.157], [9.752, 8.157, 6.15], [8.655, 4.036, 7.714], [6.038, 0.501, 6.597], [2.117, 9.496, 11.159], [9.465, 2.635, 5.72], [2.691, 4.186, 11.091], [4.958, 1.707, 6.471], [1.26, 6.576, 5.771], [10.224, 6.617, 6.335], [3.707, 9.419, 10.816], [3.954, 9.885, 15.449], [6.986, 1.289, 12.253], [1.822, 5.035, 16.505], [5.891, 5.716, 7.439], [1.317, 1.88, 8.739], [0.708, 3.971, 7.243], [5.443, 1.08, 9.422], [7.349, 3.26, 14.087], [0.189, 0.71, 8.897], [9.818, 6.382, 7.907], [0.025, 7.691, 10.926], [0.458, 9.828, 8.064], [9.933, 0.17, 5.772], [6.395, 1.142, 10.741], [9.016, 1.282, 6.488], [3.801, 5.247, 11.437], [6.062, 6.858, 6.265], [10.325, 0.49, 10.427], [9.345, 1.273, 8.109], [4.539, 5.926, 8.331], [3.725, 7.862, 10.099], [2.402, 7.455, 7.8], [2.92, 2.54, 11.404], [9.585, 5.311, 5.597], [10.09, 0.529, 12.011], [6.01, 3.318, 15.01], [4.741, 8.423, 7.852], [10.502, 5.711, 14.831], [1.021, 8.525, 11.933], [5.104, 2.772, 8.953], [9.098, 6.031, 14.046], [5.697, 9.625, 5.774], [1.774, 3.389, 8.308], [9.527, 5.924, 12.526], [5.662, 4.224, 6.839], [8.368, 2.261, 14.876], [3.788, 7.325, 8.607], [7.794, 7.416, 11.199], [4.577, 4.447, 23.995], [8.077, 9.7, 24.013], [6.326, 1.783, 22.898], [8.077, 0.668, 22.62], [1.227, 5.124, 19.234], [4.749, 7.274, 18.637], [6.328, 8.405, 24.382], [4.578, 3.194, 22.41], [8.08, 8.449, 22.427], [4.147, 4.82, 19.12], [0.788, 2.258, 18.607], [6.324, 5.594, 24.427], [6.323, 0.348, 24.434], [9.68, 0.645, 16.79], [6.382, 1.956, 20.776], [2.869, 6.051, 18.08], [4.511, 8.544, 20.27], [6.24, 5.861, 18.999], [6.241, 7.23, 20.811], [4.577, 0.667, 22.613], [9.671, 5.969, 19.208], [0.894, 3.406, 20.268], [4.576, 9.701, 24.01], [1.076, 0.668, 22.613], [1.076, 4.448, 24.0], [8.068, 3.33, 20.354], [4.579, 8.446, 22.426], [6.301, 0.666, 18.937], [8.075, 4.447, 23.998], [7.957, 2.058, 18.743], [2.827, 0.351, 24.431], [6.463, 0.947, 16.842], [6.182, 9.726, 20.432], [2.936, 9.792, 20.507], [2.828, 7.037, 22.907], [9.823, 3.155, 24.373], [8.229, 10.014, 19.091], [8.2, 4.633, 18.772], [4.673, 3.299, 20.306], [1.399, 8.504, 20.251], [9.83, 8.407, 24.383], [7.843, 8.51, 20.334], [9.776, 1.974, 20.715], [2.76, 1.554, 16.745], [8.077, 5.922, 22.615], [9.826, 1.786, 22.902], [2.928, 7.22, 20.85], [9.828, 7.038, 22.908], [2.828, 5.596, 24.428], [0.66, 10.095, 19.298], [10.161, 6.426, 17.359], [9.896, 7.538, 20.596], [4.777, 2.011, 18.832], [2.828, 3.155, 24.365], [1.072, 3.195, 22.416], [9.828, 0.35, 24.434], [2.827, 1.784, 22.896], [8.076, 3.195, 22.413], [3.756, 6.822, 16.299], [9.826, 5.595, 24.428], [1.078, 5.92, 22.614], [4.601, 9.884, 18.462], [1.077, 8.446, 22.426], [9.742, 0.825, 18.757], [1.077, 9.702, 24.009], [6.327, 7.038, 22.906], [6.326, 3.153, 24.367], [4.482, 8.667, 16.797], [6.343, 4.48, 20.47], [7.9, 7.126, 18.922], [4.578, 5.92, 22.609], [2.827, 8.408, 24.38], [6.319, 8.462, 16.211], [8.292, 7.305, 14.576], [6.256, 0.693, 13.579], [2.027, 7.784, 18.483], [4.446, 1.455, 15.257], [2.777, 5.976, 14.059], [7.755, 10.253, 15.334], [5.584, 6.978, 11.608], [9.739, 4.548, 20.71], [1.767, 7.583, 12.981], [2.585, 2.377, 14.125], [2.754, 0.884, 18.842], [1.6, 4.214, 12.418], [6.309, 5.123, 17.169], [6.354, 6.384, 15.367], [2.755, 2.453, 20.636], [7.631, 3.265, 16.873], [0.799, 2.11, 15.911], [8.519, 0.684, 12.33], [5.005, 6.395, 13.719]]}, "run_times": ["melt and quench of 2 cells with the learned potential PET-MAD, 64 runs (164 atoms): 2,233 to 5,214 s each on 4 vCPUs (AMD EPYC, Intel Xeon).", "r²SCAN relaxation in VASP, 128 runs (164 atoms): 1,324 to 6,794 s each on 16 vCPUs (AMD EPYC, Intel Xeon).", "HSE06 single point in VASP, 4 runs (164 atoms): 1,535 to 2,508 s each on 16 vCPUs (AMD EPYC)."]}